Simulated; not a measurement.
{"formula": "SrAc2H8", "space_group": "Immm", "property": "Bader charges", "method": {"name": "r²SCAN, with Bader's analysis of the density", "program": "our DFT code", "known_error": "In our tests on over 100 crystals, our DFT code's and VASP's mean charges of an element differed by 0.01 e in the median, and by about 0.3 e at most, in perchlorates, where our DFT code's match a calculation with all the electrons."}, "notes": ["Sites are numbered by element in the order of the structure's list, and are given only where an element's atoms differ by 0.05 e or more.", "A Bader charge is not an oxidation state: in a salt it's usually smaller, and in an alloy it also counts how the atoms share the space.", "Our own script averages the atoms' charges, and gives any maximum of the density on a bond between two like atoms of a non-metal or metalloid to those atoms.", "The values leave out spin–orbit coupling.", "The remaining notes are on the crystal's structure and ground state.", "The gap in r²SCAN is typically 20 to 30% too narrow, by our tests."], "values": {"mean_charges_e": {"Sr": 1.52, "Ac": 2.0, "H": -0.69}, "charges_of_unlike_sites_e": {"H1": -0.71, "H2": -0.65, "H3": -0.7}, "mean_basin_volumes_Å3": {"Sr": 18.7, "Ac": 23.4, "H": 10.4}}, "structure": {"cell": {"a": 4.189, "b": 5.681, "c": 12.507}, "sites": [["Sr", "2a", 0, 0, 0], ["Ac", "4i", 0, 0, 0.3229], ["H", "4h", 0, 0.2257, 0.5], ["H", "4j", 0.5, 0, 0.1858], ["H", "8l", 0, 0.2664, 0.1528]], "relaxed_in": "r²SCAN", "starting_structure": "a calculated one from the Alexandria database"}, "ground_state": {"method": "r²SCAN", "program": "our DFT code", "energy_above_hull_meV_per_atom": 0, "magnetic_order": "none"}, "run_times": {"this_property": ["Our DFT code, r²SCAN single point with Bader charges (11 atoms, 243 k-points): 12 s on 4 vCPUs (Intel Xeon)."]}}